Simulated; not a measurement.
{"material": "amorphous La₀.₆Mg₀.₄O₁.₃ on GaN", "family": "amorphous insulators on GaN and silicon carbide", "design": {"channel": "GaN", "host": "La", "guest": "Mg", "share": 0.4, "nitrogen": 0}, "what": "one periodic stack of amorphous La₀.₆Mg₀.₄O₁.₃ and GaN(0001), with two interfaces", "formula": "Ga120La28Mg19H18N120O70", "method": "Quenched from the melt with the learned potential PET-MAD, and partly relaxed in r²SCAN with the channel's inner planes held. The barriers use this stack's line-up, HSE06 edges for the channel, and dielectric-dependent PBE0 edges for the vibrating glass. The channel is two mirrored halves, whose backs are capped with hydrogen and face each other across a gap.", "check_against_measurements": {"summary": "Barriers for holes were compared with 18 photoemission values from three groups, mostly of simple oxides on GaN. A change of insulator within one group's values was 0.63 eV off, against 1.03 eV for predicting no change, but among the metal oxides alone it was hardly better than predicting no change. Barriers for electrons failed the same check (1.6 eV off, no better than no change), and oxynitrides, the interface's own dipole and the other properties are unchecked.", "properties": {"barrier for holes": {"bar": "missed, with an error in a change of 0.63 eV, where 0.5 was allowed and predicting no change gives 1.03", "least_change_taken_as_resolved": "0.65 eV"}}, "failed": {"barrier for electrons": "an error in a change of 1.63 eV, against a bar of 0.50 and 1.60 for predicting no change"}}, "known_limit": "Against 12 measured cases on GaN and SiC, ten of this method's conduction edges were within about 0.8 eV, as often high as low. MgO's was about 3 eV too low, and that of an oxide of Al and Ti 1.5 eV too high. So a change in the barrier for electrons between insulators was no better than predicting none.", "caveats": ["By our own rule, a cell is partly crystallised if its cations' strongest Bragg peak is over half a perfect crystal's. Glassy ones have 0.15 to 0.4 of it, and some lie between.", "The hybrid's gaps of these glasses can miss those of real films by about 2 eV either way. Silica's is 9.9 eV against a measured 8.9 (Afanas'ev and Stesmans, 2000), and MgO's barriers on GaN are 2.3 eV for holes and 0.1 for electrons, against a measured 1.2 and 2.8 (Supardan and colleagues, 2019)."], "against_photoemission": "This very pair wasn't compared. In the check's La₂O₃ on GaN, the barrier for holes is 0.97 eV below one group's measured value. This design may miss by another amount.", "quench_ps": 13.8, "partly_crystallised": false, "strongest_bragg_peak_of_the_cations": 0.242, "barriers_ev": {"electrons": 1.863, "holes": 0.302}, "r2scan_gap_at_one_k_point_ev": 1.883, "largest_force_left_ev_angstrom": 0.064, "structure_from_learned_potential": {"lattice_angstrom": [[9.567, 5.524, 0.0], [-9.567, 5.524, 0.0], [0.0, 0.0, 47.674]], "sites_fractional": [["Ga", 0.9993, 0.4983, 0.5888], ["Ga", 0.1678, 0.8258, 0.5884], ["Ga", 0.0095, 0.9965, 0.59], ["Ga", 0.1717, 0.3346, 0.5926], ["Ga", 0.3353, 0.6634, 0.5899], ["Ga", 0.3396, 0.1672, 0.5894], ["Ga", 0.5058, 0.4961, 0.5909], ["Ga", 0.6708, 0.8265, 0.5862], ["Ga", 0.4976, 0.0001, 0.577], ["Ga", 0.6685, 0.332, 0.5879], ["Ga", 0.8359, 0.6688, 0.5884], ["Ga", 0.8334, 0.1579, 0.5857], ["N", 0.1686, 0.66, 0.575], ["N", 0.329, 0.9966, 0.5737], ["N", 0.172, 0.1688, 0.5767], ["N", 0.3381, 0.4982, 0.5767], ["N", 0.5014, 0.8324, 0.5749], ["N", 0.5035, 0.3318, 0.5749], ["N", 0.6666, 0.6597, 0.5742], ["N", 0.8398, 0.994, 0.5747], ["N", 0.6686, 0.1659, 0.5735], ["N", 0.8348, 0.4997, 0.575], ["N", 0.0048, 0.8311, 0.575], ["N", 0.0021, 0.3307, 0.5764], ["Ga", 0.1668, 0.6656, 0.5342], ["Ga", 0.329, 0.9999, 0.5325], ["Ga", 0.1671, 0.1677, 0.5352], ["Ga", 0.3339, 0.4987, 0.5353], ["Ga", 0.4996, 0.8296, 0.5328], ["Ga", 0.5002, 0.3337, 0.5342], ["Ga", 0.6662, 0.664, 0.5338], ["Ga", 0.8351, 0.9989, 0.5337], ["Ga", 0.6697, 0.1699, 0.5321], ["Ga", 0.8341, 0.5008, 0.5341], ["Ga", 0.0001, 0.8332, 0.5342], ["Ga", 0.0023, 0.3344, 0.5347], ["N", 0.0, 0.5, 0.5206], ["N", 0.1667, 0.8333, 0.5206], ["N", 0.0, 0.0, 0.5206], ["N", 0.1667, 0.3333, 0.5206], ["N", 0.3333, 0.6667, 0.5206], ["N", 0.3333, 0.1667, 0.5206], ["N", 0.5, 0.5, 0.5206], ["N", 0.6667, 0.8333, 0.5206], ["N", 0.5, 0.0, 0.5206], ["N", 0.6667, 0.3333, 0.5206], ["N", 0.8333, 0.6667, 0.5206], ["N", 0.8333, 0.1667, 0.5206], ["Ga", 0.0, 0.5, 0.4796], ["Ga", 0.1667, 0.8333, 0.4796], ["Ga", 0.0, 0.0, 0.4796], ["Ga", 0.1667, 0.3333, 0.4796], ["Ga", 0.3333, 0.6667, 0.4796], ["Ga", 0.3333, 0.1667, 0.4796], ["Ga", 0.5, 0.5, 0.4796], ["Ga", 0.6667, 0.8333, 0.4796], ["Ga", 0.5, 0.0, 0.4796], ["Ga", 0.6667, 0.3333, 0.4796], ["Ga", 0.8333, 0.6667, 0.4796], ["Ga", 0.8333, 0.1667, 0.4796], ["N", 0.1667, 0.6667, 0.4662], ["N", 0.3333, 1.0, 0.4662], ["N", 0.1667, 0.1667, 0.4662], ["N", 0.3333, 0.5, 0.4662], ["N", 0.5, 0.8333, 0.4662], ["N", 0.5, 0.3333, 0.4662], ["N", 0.6667, 0.6667, 0.4662], ["N", 0.8333, 1.0, 0.4662], ["N", 0.6667, 0.1667, 0.4662], ["N", 0.8333, 0.5, 0.4662], ["N", 0.0, 0.8333, 0.4662], ["N", 1.0, 0.3333, 0.4662], ["Ga", 0.1667, 0.6667, 0.4251], ["Ga", 0.3333, 1.0, 0.4251], ["Ga", 0.1667, 0.1667, 0.4251], ["Ga", 0.3333, 0.5, 0.4251], ["Ga", 0.5, 0.8333, 0.4251], ["Ga", 0.5, 0.3333, 0.4251], ["Ga", 0.6667, 0.6667, 0.4251], ["Ga", 0.8333, 1.0, 0.4251], ["Ga", 0.6667, 0.1667, 0.4251], ["Ga", 0.8333, 0.5, 0.4251], ["Ga", 0.0, 0.8333, 0.4251], ["Ga", 1.0, 0.3333, 0.4251], ["N", 0.0, 0.5, 0.4117], ["N", 0.1667, 0.8333, 0.4117], ["N", 0.0, 0.0, 0.4117], ["N", 0.1667, 0.3333, 0.4117], ["N", 0.3333, 0.6667, 0.4117], ["N", 0.3333, 0.1667, 0.4117], ["N", 0.5, 0.5, 0.4117], ["N", 0.6667, 0.8333, 0.4117], ["N", 0.5, 0.0, 0.4117], ["N", 0.6667, 0.3333, 0.4117], ["N", 0.8333, 0.6667, 0.4117], ["N", 0.8333, 0.1667, 0.4117], ["Ga", 0.0, 0.5, 0.3706], ["Ga", 0.1667, 0.8333, 0.3706], ["Ga", 0.0, 0.0, 0.3706], ["Ga", 0.1667, 0.3333, 0.3706], ["Ga", 0.3333, 0.6667, 0.3706], ["Ga", 0.3333, 0.1667, 0.3706], ["Ga", 0.5, 0.5, 0.3706], ["Ga", 0.6667, 0.8333, 0.3706], ["Ga", 0.5, 0.0, 0.3706], ["Ga", 0.6667, 0.3333, 0.3706], ["Ga", 0.8333, 0.6667, 0.3706], ["Ga", 0.8333, 0.1667, 0.3706], ["N", 0.1667, 0.6667, 0.3572], ["N", 0.3333, 1.0, 0.3572], ["N", 0.1667, 0.1667, 0.3572], ["N", 0.3333, 0.5, 0.3572], ["N", 0.5, 0.8333, 0.3572], ["N", 0.5, 0.3333, 0.3572], ["N", 0.6667, 0.6667, 0.3572], ["N", 0.8333, 1.0, 0.3572], ["N", 0.6667, 0.1667, 0.3572], ["N", 0.8333, 0.5, 0.3572], ["N", 0.0, 0.8333, 0.3572], ["N", 1.0, 0.3333, 0.3572], ["H", 0.3333, 1.0, 0.3358], ["H", 0.1667, 0.1667, 0.3358], ["H", 0.3333, 0.5, 0.3358], ["H", 0.5, 0.8333, 0.3358], ["H", 0.6667, 0.6667, 0.3358], ["H", 0.6667, 0.1667, 0.3358], ["H", 0.8333, 0.5, 0.3358], ["H", 0.0, 0.8333, 0.3358], ["H", 1.0, 0.3333, 0.3358], ["Ga", 0.9932, 0.4935, 0.9976], ["Ga", 0.1642, 0.8339, 0.008], ["Ga", 0.9982, 0.999, 0.9989], ["Ga", 0.1633, 0.3352, 0.9975], ["Ga", 0.3332, 0.6676, 0.0096], ["Ga", 0.3337, 0.168, 0.9956], ["Ga", 0.5, 0.4951, 0.0001], ["Ga", 0.6574, 0.8229, 0.0017], ["Ga", 0.4905, 0.9995, 0.0008], ["Ga", 0.6697, 0.3321, 0.9997], ["Ga", 0.8291, 0.6605, 0.9974], ["Ga", 0.82, 0.1506, 0.9982], ["N", 0.1623, 0.6636, 0.0133], ["N", 0.3273, 0.0031, 0.0143], ["N", 0.1667, 0.1685, 0.0114], ["N", 0.3319, 0.4988, 0.0137], ["N", 0.4978, 0.8359, 0.0155], ["N", 0.4984, 0.3278, 0.0126], ["N", 0.6656, 0.6609, 0.0137], ["N", 0.8283, 0.991, 0.0133], ["N", 0.6613, 0.1615, 0.0135], ["N", 0.835, 0.5014, 0.0134], ["N", 0.9948, 0.8296, 0.0129], ["N", 0.9912, 0.325, 0.0114], ["Ga", 0.1636, 0.6644, 0.0563], ["Ga", 0.3349, 0.0034, 0.0554], ["Ga", 0.1676, 0.167, 0.0531], ["Ga", 0.3332, 0.4966, 0.0554], ["Ga", 0.5025, 0.8362, 0.0563], ["Ga", 0.4999, 0.3317, 0.0538], ["Ga", 0.667, 0.6655, 0.0545], ["Ga", 0.8333, 0.9999, 0.0542], ["Ga", 0.6673, 0.1671, 0.0543], ["Ga", 0.8333, 0.5005, 0.054], ["Ga", 0.9962, 0.8328, 0.0549], ["Ga", 0.9985, 0.3315, 0.0532], ["N", 0.0, 0.5, 0.0679], ["N", 0.1667, 0.8333, 0.0679], ["N", 0.0, 0.0, 0.0679], ["N", 0.1667, 0.3333, 0.0679], ["N", 0.3333, 0.6667, 0.0679], ["N", 0.3333, 0.1667, 0.0679], ["N", 0.5, 0.5, 0.0679], ["N", 0.6667, 0.8333, 0.0679], ["N", 0.5, 0.0, 0.0679], ["N", 0.6667, 0.3333, 0.0679], ["N", 0.8333, 0.6667, 0.0679], ["N", 0.8333, 0.1667, 0.0679], ["Ga", 0.0, 0.5, 0.109], ["Ga", 0.1667, 0.8333, 0.109], ["Ga", 0.0, 0.0, 0.109], ["Ga", 0.1667, 0.3333, 0.109], ["Ga", 0.3333, 0.6667, 0.109], ["Ga", 0.3333, 0.1667, 0.109], ["Ga", 0.5, 0.5, 0.109], ["Ga", 0.6667, 0.8333, 0.109], ["Ga", 0.5, 0.0, 0.109], ["Ga", 0.6667, 0.3333, 0.109], ["Ga", 0.8333, 0.6667, 0.109], ["Ga", 0.8333, 0.1667, 0.109], ["N", 0.1667, 0.6667, 0.1224], ["N", 0.3333, 1.0, 0.1224], ["N", 0.1667, 0.1667, 0.1224], ["N", 0.3333, 0.5, 0.1224], ["N", 0.5, 0.8333, 0.1224], ["N", 0.5, 0.3333, 0.1224], ["N", 0.6667, 0.6667, 0.1224], ["N", 0.8333, 1.0, 0.1224], ["N", 0.6667, 0.1667, 0.1224], ["N", 0.8333, 0.5, 0.1224], ["N", 0.0, 0.8333, 0.1224], ["N", 1.0, 0.3333, 0.1224], ["Ga", 0.1667, 0.6667, 0.1634], ["Ga", 0.3333, 1.0, 0.1634], ["Ga", 0.1667, 0.1667, 0.1634], ["Ga", 0.3333, 0.5, 0.1634], ["Ga", 0.5, 0.8333, 0.1634], ["Ga", 0.5, 0.3333, 0.1634], ["Ga", 0.6667, 0.6667, 0.1634], ["Ga", 0.8333, 1.0, 0.1634], ["Ga", 0.6667, 0.1667, 0.1634], ["Ga", 0.8333, 0.5, 0.1634], ["Ga", 0.0, 0.8333, 0.1634], ["Ga", 1.0, 0.3333, 0.1634], ["N", 0.0, 0.5, 0.1769], ["N", 0.1667, 0.8333, 0.1769], ["N", 0.0, 0.0, 0.1769], ["N", 0.1667, 0.3333, 0.1769], ["N", 0.3333, 0.6667, 0.1769], ["N", 0.3333, 0.1667, 0.1769], ["N", 0.5, 0.5, 0.1769], ["N", 0.6667, 0.8333, 0.1769], ["N", 0.5, 0.0, 0.1769], ["N", 0.6667, 0.3333, 0.1769], ["N", 0.8333, 0.6667, 0.1769], ["N", 0.8333, 0.1667, 0.1769], ["Ga", 0.0, 0.5, 0.2179], ["Ga", 0.1667, 0.8333, 0.2179], ["Ga", 0.0, 0.0, 0.2179], ["Ga", 0.1667, 0.3333, 0.2179], ["Ga", 0.3333, 0.6667, 0.2179], ["Ga", 0.3333, 0.1667, 0.2179], ["Ga", 0.5, 0.5, 0.2179], ["Ga", 0.6667, 0.8333, 0.2179], ["Ga", 0.5, 0.0, 0.2179], ["Ga", 0.6667, 0.3333, 0.2179], ["Ga", 0.8333, 0.6667, 0.2179], ["Ga", 0.8333, 0.1667, 0.2179], ["N", 0.1667, 0.6667, 0.2313], ["N", 0.3333, 1.0, 0.2313], ["N", 0.1667, 0.1667, 0.2313], ["N", 0.3333, 0.5, 0.2313], ["N", 0.5, 0.8333, 0.2313], ["N", 0.5, 0.3333, 0.2313], ["N", 0.6667, 0.6667, 0.2313], ["N", 0.8333, 1.0, 0.2313], ["N", 0.6667, 0.1667, 0.2313], ["N", 0.8333, 0.5, 0.2313], ["N", 0.0, 0.8333, 0.2313], ["N", 1.0, 0.3333, 0.2313], ["H", 0.3333, 1.0, 0.2527], ["H", 0.1667, 0.1667, 0.2527], ["H", 0.3333, 0.5, 0.2527], ["H", 0.5, 0.8333, 0.2527], ["H", 0.6667, 0.6667, 0.2527], ["H", 0.6667, 0.1667, 0.2527], ["H", 0.8333, 0.5, 0.2527], ["H", 0.0, 0.8333, 0.2527], ["H", 1.0, 0.3333, 0.2527], ["O", 0.5084, 0.4786, 0.6298], ["Mg", 0.1022, 0.8841, 0.8793], ["O", 0.7824, 0.1123, 0.8046], ["O", 0.0946, 0.3394, 0.8508], ["O", 0.8051, 0.5208, 0.8974], ["O", 0.2192, 0.0782, 0.8929], ["Mg", 0.5207, 0.3145, 0.6486], ["La", 0.3858, 0.0216, 0.92], ["O", 0.7299, 0.9537, 0.6713], ["La", 0.9762, 0.1336, 0.6538], ["O", 0.6456, 0.8044, 0.6239], ["O", 0.8301, 0.6692, 0.9585], ["La", 0.6316, 0.7896, 0.8124], ["O", 0.512, 0.6762, 0.7686], ["O", 0.0106, 0.5093, 0.9598], ["O", 0.4084, 0.2031, 0.688], ["O", 0.9957, 0.9904, 0.9605], ["La", 0.8488, 0.2963, 0.9319], ["O", 0.2827, 0.3792, 0.7166], ["La", 0.011, 0.8607, 0.8056], ["Mg", 0.4453, 0.0435, 0.8241], ["O", 0.7166, 0.6191, 0.737], ["Mg", 0.0018, 0.4545, 0.7686], ["La", 0.8605, 0.1081, 0.8596], ["O", 0.4849, 0.8372, 0.9156], ["La", 0.6083, 0.053, 0.7644], ["Mg", 0.4545, 0.4955, 0.8779], ["O", 0.9227, 0.4733, 0.7296], ["Mg", 0.5904, 0.9427, 0.9486], ["O", 0.5042, 0.3529, 0.8695], ["O", 0.1553, 0.0848, 0.7676], ["La", 0.4273, 0.8065, 0.8691], ["O", 0.0376, 0.3052, 0.7535], ["O", 0.2846, 0.3176, 0.8066], ["O", 0.6029, 0.787, 0.9643], ["O", 0.7835, 0.286, 0.8539], ["O", 0.4645, 0.3434, 0.7569], ["O", 0.6598, 0.9166, 0.7313], ["O", 0.6633, 0.173, 0.7192], ["O", 0.9661, 0.1863, 0.9046], ["Mg", 0.1139, 0.3714, 0.8907], ["Mg", 0.7765, 0.3568, 0.7023], ["La", 0.4139, 0.7596, 0.7123], ["O", 0.7058, 0.3473, 0.9624], ["Mg", 0.7425, 0.2593, 0.8147], ["O", 0.6923, 0.8718, 0.8579], ["Mg", 0.7066, 0.7856, 0.7499], ["O", 0.4791, 0.0397, 0.8636], ["La", 0.174, 0.1258, 0.7219], ["O", 0.2684, 0.0366, 0.8179], ["O", 0.2254, 0.6196, 0.7418], ["O", 0.3779, 0.156, 0.6262], ["O", 0.5555, 0.2056, 0.798], ["O", 0.8307, 0.6794, 0.6268], ["La", 0.3135, 0.4545, 0.7658], ["La", 0.522, 0.4445, 0.7114], ["O", 0.8594, 0.4317, 0.7957], ["O", 0.1754, 0.3464, 0.6319], ["La", 0.3911, 0.5899, 0.9384], ["La", 0.6974, 0.4892, 0.7798], ["O", 0.06, 0.7279, 0.7729], ["La", 0.2629, 0.7377, 0.7893], ["O", 0.3424, 0.668, 0.6286], ["Mg", 0.8182, 0.5197, 0.6428], ["O", 0.6174, 0.2118, 0.9125], ["O", 0.9809, 0.4995, 0.6284], ["O", 0.4923, 0.4886, 0.962], ["O", 0.9946, 0.7452, 0.8491], ["La", 0.0828, 0.4037, 0.7084], ["O", 0.7435, 0.65, 0.8154], ["Mg", 0.6072, 0.246, 0.8728], ["O", 0.3941, 0.9361, 0.7388], ["Mg", 0.2514, 0.4906, 0.8304], ["O", 0.4805, 0.9032, 0.8052], ["O", 0.0134, 0.047, 0.8346], ["O", 0.4442, 0.6009, 0.8459], ["Mg", 0.1665, 0.6449, 0.6449], ["O", 0.99, 0.1393, 0.7017], ["O", 0.6863, 0.3309, 0.6266], ["La", 0.7122, 0.7279, 0.6609], ["O", 0.9285, 0.8186, 0.9009], ["O", 0.8751, 0.2859, 0.6778], ["O", 0.166, 0.6364, 0.6857], ["O", 0.3371, 0.1608, 0.9567], ["O", 0.4881, 0.6163, 0.6803], ["La", 0.9922, 0.5221, 0.8526], ["O", 0.7762, 0.0986, 0.9603], ["La", 0.2593, 0.1999, 0.8503], ["Mg", 0.7757, 0.0757, 0.7053], ["Mg", 0.4687, 0.0777, 0.7067], ["O", 0.0343, 0.9973, 0.6285], ["O", 0.4272, 0.9362, 0.6773], ["Mg", 0.8414, 0.307, 0.6398], ["O", 0.5922, 0.6184, 0.907], ["La", 0.7985, 0.8363, 0.9353], ["O", 0.0385, 0.4883, 0.8989], ["O", 0.4464, 0.9653, 0.964], ["O", 0.295, 0.4119, 0.903], ["O", 0.0968, 0.9126, 0.6982], ["O", 0.7021, 0.4584, 0.6772], ["La", 0.0075, 0.6556, 0.9254], ["O", 0.2265, 0.665, 0.8393], ["O", 0.8014, 0.134, 0.6238], ["O", 0.1686, 0.5004, 0.7944], ["O", 0.2073, 0.8128, 0.9002], ["O", 0.186, 0.3672, 0.9597], ["La", 0.001, 0.1537, 0.7904], ["La", 0.5649, 0.9417, 0.6419], ["La", 0.2267, 0.9829, 0.6567], ["O", 0.8379, 0.897, 0.7807], ["La", 0.6057, 0.419, 0.9296], ["O", 0.1916, 0.8144, 0.626], ["Mg", 0.3501, 0.1904, 0.787], ["La", 0.7634, 0.6671, 0.8678], ["Mg", 0.3653, 0.5156, 0.6455], ["La", 0.0652, 0.7145, 0.7242], ["La", 0.1568, 0.1776, 0.9325]]}, "structure_after_r2scan": {"lattice_angstrom": [[9.567, 5.524, 0.0], [-9.567, 5.524, 0.0], [0.0, 0.0, 47.674]], "sites_fractional": [["Ga", 0.9992, 0.4991, 0.5891], ["Ga", 0.1668, 0.8267, 0.5886], ["Ga", 0.009, 0.9971, 0.5909], ["Ga", 0.1743, 0.3385, 0.5926], ["Ga", 0.3356, 0.6656, 0.59], ["Ga", 0.339, 0.1678, 0.5899], ["Ga", 0.5056, 0.4963, 0.5909], ["Ga", 0.671, 0.8272, 0.5872], ["Ga", 0.4978, 0.0008, 0.5778], ["Ga", 0.6677, 0.3328, 0.5884], ["Ga", 0.8361, 0.6707, 0.5886], ["Ga", 0.835, 0.16, 0.5862], ["N", 0.1683, 0.6612, 0.575], ["N", 0.3292, 0.9975, 0.5739], ["N", 0.1717, 0.17, 0.577], ["N", 0.3394, 0.5009, 0.5765], ["N", 0.5024, 0.8336, 0.5749], ["N", 0.5031, 0.3318, 0.5749], ["N", 0.6666, 0.6611, 0.5744], ["N", 0.8396, 0.9949, 0.5751], ["N", 0.6691, 0.167, 0.5738], ["N", 0.8344, 0.5005, 0.5752], ["N", 0.0047, 0.833, 0.5749], ["N", 0.0033, 0.3325, 0.5763], ["Ga", 0.1667, 0.6656, 0.5344], ["Ga", 0.3292, 1.0, 0.5329], ["Ga", 0.167, 0.1678, 0.5356], ["Ga", 0.334, 0.4991, 0.5354], ["Ga", 0.4998, 0.83, 0.5332], ["Ga", 0.5001, 0.3337, 0.5345], ["Ga", 0.6662, 0.6643, 0.5341], ["Ga", 0.8352, 0.9989, 0.5342], ["Ga", 0.6695, 0.1699, 0.5326], ["Ga", 0.834, 0.501, 0.5344], ["Ga", 0.0001, 0.8336, 0.5344], ["Ga", 0.0026, 0.3348, 0.5349], ["N", 0.0, 0.5, 0.5206], ["N", 0.1667, 0.8333, 0.5206], ["N", 0.0, 0.0, 0.5206], ["N", 0.1667, 0.3333, 0.5206], ["N", 0.3333, 0.6667, 0.5206], ["N", 0.3333, 0.1667, 0.5206], ["N", 0.5, 0.5, 0.5206], ["N", 0.6667, 0.8333, 0.5206], ["N", 0.5, 0.0, 0.5206], ["N", 0.6667, 0.3333, 0.5206], ["N", 0.8333, 0.6667, 0.5206], ["N", 0.8333, 0.1667, 0.5206], ["Ga", 0.0, 0.5, 0.4796], ["Ga", 0.1667, 0.8333, 0.4796], ["Ga", 0.0, 0.0, 0.4796], ["Ga", 0.1667, 0.3333, 0.4796], ["Ga", 0.3333, 0.6667, 0.4796], ["Ga", 0.3333, 0.1667, 0.4796], ["Ga", 0.5, 0.5, 0.4796], ["Ga", 0.6667, 0.8333, 0.4796], ["Ga", 0.5, 0.0, 0.4796], ["Ga", 0.6667, 0.3333, 0.4796], ["Ga", 0.8333, 0.6667, 0.4796], ["Ga", 0.8333, 0.1667, 0.4796], ["N", 0.1667, 0.6667, 0.4662], ["N", 0.3333, 1.0, 0.4662], ["N", 0.1667, 0.1667, 0.4662], ["N", 0.3333, 0.5, 0.4662], ["N", 0.5, 0.8333, 0.4662], ["N", 0.5, 0.3333, 0.4662], ["N", 0.6667, 0.6667, 0.4662], ["N", 0.8333, 1.0, 0.4662], ["N", 0.6667, 0.1667, 0.4662], ["N", 0.8333, 0.5, 0.4662], ["N", 0.0, 0.8333, 0.4662], ["N", 1.0, 0.3333, 0.4662], ["Ga", 0.1667, 0.6667, 0.4251], ["Ga", 0.3333, 1.0, 0.4251], ["Ga", 0.1667, 0.1667, 0.4251], ["Ga", 0.3333, 0.5, 0.4251], ["Ga", 0.5, 0.8333, 0.4251], ["Ga", 0.5, 0.3333, 0.4251], ["Ga", 0.6667, 0.6667, 0.4251], ["Ga", 0.8333, 1.0, 0.4251], ["Ga", 0.6667, 0.1667, 0.4251], ["Ga", 0.8333, 0.5, 0.4251], ["Ga", 0.0, 0.8333, 0.4251], ["Ga", 1.0, 0.3333, 0.4251], ["N", 0.0, 0.5, 0.4117], ["N", 0.1667, 0.8333, 0.4117], ["N", 0.0, 0.0, 0.4117], ["N", 0.1667, 0.3333, 0.4117], ["N", 0.3333, 0.6667, 0.4117], ["N", 0.3333, 0.1667, 0.4117], ["N", 0.5, 0.5, 0.4117], ["N", 0.6667, 0.8333, 0.4117], ["N", 0.5, 0.0, 0.4117], ["N", 0.6667, 0.3333, 0.4117], ["N", 0.8333, 0.6667, 0.4117], ["N", 0.8333, 0.1667, 0.4117], ["Ga", 0.0, 0.5, 0.3706], ["Ga", 0.1667, 0.8333, 0.3706], ["Ga", 0.0, 0.0, 0.3706], ["Ga", 0.1667, 0.3333, 0.3706], ["Ga", 0.3333, 0.6667, 0.3706], ["Ga", 0.3333, 0.1667, 0.3706], ["Ga", 0.5, 0.5, 0.3706], ["Ga", 0.6667, 0.8333, 0.3706], ["Ga", 0.5, 0.0, 0.3706], ["Ga", 0.6667, 0.3333, 0.3706], ["Ga", 0.8333, 0.6667, 0.3706], ["Ga", 0.8333, 0.1667, 0.3706], ["N", 0.1667, 0.6667, 0.3572], ["N", 0.3333, 1.0, 0.3572], ["N", 0.1667, 0.1667, 0.3572], ["N", 0.3333, 0.5, 0.3572], ["N", 0.5, 0.8333, 0.3572], ["N", 0.5, 0.3333, 0.3572], ["N", 0.6667, 0.6667, 0.3572], ["N", 0.8333, 1.0, 0.3572], ["N", 0.6667, 0.1667, 0.3572], ["N", 0.8333, 0.5, 0.3572], ["N", 0.0, 0.8333, 0.3572], ["N", 1.0, 0.3333, 0.3572], ["H", 0.3333, 1.0, 0.3358], ["H", 0.1667, 0.1667, 0.3358], ["H", 0.3333, 0.5, 0.3358], ["H", 0.5, 0.8333, 0.3358], ["H", 0.6667, 0.6667, 0.3358], ["H", 0.6667, 0.1667, 0.3358], ["H", 0.8333, 0.5, 0.3358], ["H", 0.0, 0.8333, 0.3358], ["H", 1.0, 0.3333, 0.3358], ["Ga", 0.9935, 0.4972, 0.9976], ["Ga", 0.1654, 0.8361, 0.0071], ["Ga", 0.9995, 0.0026, 0.9986], ["Ga", 0.1638, 0.3384, 0.9973], ["Ga", 0.334, 0.6696, 0.0089], ["Ga", 0.334, 0.1705, 0.9955], ["Ga", 0.5003, 0.498, 0.9995], ["Ga", 0.6588, 0.8264, 0.0012], ["Ga", 0.4906, 0.0013, 0.0005], ["Ga", 0.67, 0.335, 0.9993], ["Ga", 0.8293, 0.6632, 0.997], ["Ga", 0.8215, 0.1548, 0.9979], ["N", 0.1634, 0.666, 0.0137], ["N", 0.3279, 0.0052, 0.0143], ["N", 0.1676, 0.1714, 0.0116], ["N", 0.3326, 0.5011, 0.0138], ["N", 0.4983, 0.8379, 0.0155], ["N", 0.4991, 0.3309, 0.0126], ["N", 0.6659, 0.6638, 0.0136], ["N", 0.8293, 0.9945, 0.0132], ["N", 0.6616, 0.1637, 0.0134], ["N", 0.8352, 0.5044, 0.0136], ["N", 0.9961, 0.8324, 0.0127], ["N", 0.9917, 0.3284, 0.0115], ["Ga", 0.1637, 0.6648, 0.0558], ["Ga", 0.3347, 0.0035, 0.055], ["Ga", 0.1677, 0.1676, 0.0528], ["Ga", 0.3333, 0.497, 0.055], ["Ga", 0.5025, 0.8364, 0.0559], ["Ga", 0.5, 0.3321, 0.0534], ["Ga", 0.667, 0.6658, 0.054], ["Ga", 0.8334, 0.0003, 0.0539], ["Ga", 0.6673, 0.1674, 0.0539], ["Ga", 0.8333, 0.5009, 0.0538], ["Ga", 0.9963, 0.8329, 0.0544], ["Ga", 0.9984, 0.3318, 0.0529], ["N", 0.0, 0.5, 0.0679], ["N", 0.1667, 0.8333, 0.0679], ["N", 0.0, 0.0, 0.0679], ["N", 0.1667, 0.3333, 0.0679], ["N", 0.3333, 0.6667, 0.0679], ["N", 0.3333, 0.1667, 0.0679], ["N", 0.5, 0.5, 0.0679], ["N", 0.6667, 0.8333, 0.0679], ["N", 0.5, 0.0, 0.0679], ["N", 0.6667, 0.3333, 0.0679], ["N", 0.8333, 0.6667, 0.0679], ["N", 0.8333, 0.1667, 0.0679], ["Ga", 0.0, 0.5, 0.109], ["Ga", 0.1667, 0.8333, 0.109], ["Ga", 0.0, 0.0, 0.109], ["Ga", 0.1667, 0.3333, 0.109], ["Ga", 0.3333, 0.6667, 0.109], ["Ga", 0.3333, 0.1667, 0.109], ["Ga", 0.5, 0.5, 0.109], ["Ga", 0.6667, 0.8333, 0.109], ["Ga", 0.5, 0.0, 0.109], ["Ga", 0.6667, 0.3333, 0.109], ["Ga", 0.8333, 0.6667, 0.109], ["Ga", 0.8333, 0.1667, 0.109], ["N", 0.1667, 0.6667, 0.1224], ["N", 0.3333, 1.0, 0.1224], ["N", 0.1667, 0.1667, 0.1224], ["N", 0.3333, 0.5, 0.1224], ["N", 0.5, 0.8333, 0.1224], ["N", 0.5, 0.3333, 0.1224], ["N", 0.6667, 0.6667, 0.1224], ["N", 0.8333, 1.0, 0.1224], ["N", 0.6667, 0.1667, 0.1224], ["N", 0.8333, 0.5, 0.1224], ["N", 0.0, 0.8333, 0.1224], ["N", 1.0, 0.3333, 0.1224], ["Ga", 0.1667, 0.6667, 0.1634], ["Ga", 0.3333, 1.0, 0.1634], ["Ga", 0.1667, 0.1667, 0.1634], ["Ga", 0.3333, 0.5, 0.1634], ["Ga", 0.5, 0.8333, 0.1634], ["Ga", 0.5, 0.3333, 0.1634], ["Ga", 0.6667, 0.6667, 0.1634], ["Ga", 0.8333, 1.0, 0.1634], ["Ga", 0.6667, 0.1667, 0.1634], ["Ga", 0.8333, 0.5, 0.1634], ["Ga", 0.0, 0.8333, 0.1634], ["Ga", 1.0, 0.3333, 0.1634], ["N", 0.0, 0.5, 0.1769], ["N", 0.1667, 0.8333, 0.1769], ["N", 0.0, 0.0, 0.1769], ["N", 0.1667, 0.3333, 0.1769], ["N", 0.3333, 0.6667, 0.1769], ["N", 0.3333, 0.1667, 0.1769], ["N", 0.5, 0.5, 0.1769], ["N", 0.6667, 0.8333, 0.1769], ["N", 0.5, 0.0, 0.1769], ["N", 0.6667, 0.3333, 0.1769], ["N", 0.8333, 0.6667, 0.1769], ["N", 0.8333, 0.1667, 0.1769], ["Ga", 0.0, 0.5, 0.2179], ["Ga", 0.1667, 0.8333, 0.2179], ["Ga", 0.0, 0.0, 0.2179], ["Ga", 0.1667, 0.3333, 0.2179], ["Ga", 0.3333, 0.6667, 0.2179], ["Ga", 0.3333, 0.1667, 0.2179], ["Ga", 0.5, 0.5, 0.2179], ["Ga", 0.6667, 0.8333, 0.2179], ["Ga", 0.5, 0.0, 0.2179], ["Ga", 0.6667, 0.3333, 0.2179], ["Ga", 0.8333, 0.6667, 0.2179], ["Ga", 0.8333, 0.1667, 0.2179], ["N", 0.1667, 0.6667, 0.2313], ["N", 0.3333, 1.0, 0.2313], ["N", 0.1667, 0.1667, 0.2313], ["N", 0.3333, 0.5, 0.2313], ["N", 0.5, 0.8333, 0.2313], ["N", 0.5, 0.3333, 0.2313], ["N", 0.6667, 0.6667, 0.2313], ["N", 0.8333, 1.0, 0.2313], ["N", 0.6667, 0.1667, 0.2313], ["N", 0.8333, 0.5, 0.2313], ["N", 0.0, 0.8333, 0.2313], ["N", 1.0, 0.3333, 0.2313], ["H", 0.3333, 1.0, 0.2527], ["H", 0.1667, 0.1667, 0.2527], ["H", 0.3333, 0.5, 0.2527], ["H", 0.5, 0.8333, 0.2527], ["H", 0.6667, 0.6667, 0.2527], ["H", 0.6667, 0.1667, 0.2527], ["H", 0.8333, 0.5, 0.2527], ["H", 0.0, 0.8333, 0.2527], ["H", 1.0, 0.3333, 0.2527], ["O", 0.5048, 0.4757, 0.6294], ["Mg", 0.1082, 0.8998, 0.8789], ["O", 0.7966, 0.1294, 0.8049], ["O", 0.1075, 0.3589, 0.8502], ["O", 0.8121, 0.5336, 0.898], ["O", 0.2273, 0.0944, 0.8926], ["Mg", 0.5166, 0.3177, 0.649], ["La", 0.3927, 0.034, 0.9187], ["O", 0.7452, 0.9709, 0.6713], ["La", 0.9902, 0.1491, 0.6537], ["O", 0.6475, 0.8056, 0.6248], ["O", 0.8299, 0.6776, 0.9585], ["La", 0.6509, 0.8167, 0.8107], ["O", 0.5197, 0.7085, 0.7657], ["O", 0.0152, 0.5231, 0.9603], ["O", 0.4101, 0.214, 0.6885], ["O", 0.9993, 1.0, 0.9605], ["La", 0.8574, 0.3097, 0.9308], ["O", 0.2973, 0.4068, 0.7158], ["La", 0.024, 0.8814, 0.8054], ["Mg", 0.4584, 0.0638, 0.8238], ["O", 0.7365, 0.651, 0.7341], ["Mg", 0.0202, 0.4813, 0.769], ["La", 0.8749, 0.1263, 0.8587], ["O", 0.4944, 0.8506, 0.9147], ["La", 0.6234, 0.0728, 0.7645], ["Mg", 0.4641, 0.5105, 0.8779], ["O", 0.9225, 0.491, 0.7314], ["Mg", 0.5955, 0.9554, 0.9478], ["O", 0.521, 0.3727, 0.8708], ["O", 0.1785, 0.1192, 0.7666], ["La", 0.4457, 0.8254, 0.8672], ["O", 0.0479, 0.3276, 0.7533], ["O", 0.3025, 0.343, 0.8071], ["O", 0.6065, 0.7985, 0.9641], ["O", 0.7968, 0.3018, 0.8542], ["O", 0.4892, 0.3756, 0.7569], ["O", 0.6729, 0.9412, 0.7299], ["O", 0.6685, 0.1944, 0.7205], ["O", 0.9754, 0.2011, 0.9045], ["Mg", 0.1238, 0.3868, 0.8902], ["Mg", 0.7827, 0.3748, 0.7031], ["La", 0.4273, 0.7778, 0.7145], ["O", 0.7083, 0.3547, 0.9625], ["Mg", 0.7563, 0.2776, 0.8147], ["O", 0.7068, 0.8893, 0.857], ["Mg", 0.7234, 0.8128, 0.748], ["O", 0.4862, 0.0593, 0.8636], ["La", 0.1868, 0.1499, 0.7209], ["O", 0.2825, 0.057, 0.8168], ["O", 0.2273, 0.635, 0.7417], ["O", 0.3764, 0.1568, 0.6266], ["O", 0.5713, 0.2233, 0.7973], ["O", 0.8329, 0.6842, 0.6267], ["La", 0.3298, 0.4766, 0.7656], ["La", 0.5362, 0.4679, 0.711], ["O", 0.8793, 0.4534, 0.7974], ["O", 0.1822, 0.3577, 0.6316], ["La", 0.3993, 0.604, 0.937], ["La", 0.729, 0.518, 0.7775], ["O", 0.0654, 0.7406, 0.7731], ["La", 0.2787, 0.7602, 0.7887], ["O", 0.3425, 0.6739, 0.6286], ["Mg", 0.8164, 0.5235, 0.6427], ["O", 0.6281, 0.2223, 0.9125], ["O", 0.9795, 0.5005, 0.6284], ["O", 0.4936, 0.4958, 0.9617], ["O", 0.0029, 0.7609, 0.8485], ["La", 0.0911, 0.425, 0.7087], ["O", 0.755, 0.6691, 0.8135], ["Mg", 0.6214, 0.2624, 0.8729], ["O", 0.4042, 0.9512, 0.74], ["Mg", 0.2686, 0.5084, 0.83], ["O", 0.4931, 0.9208, 0.8068], ["O", 0.0295, 0.0667, 0.8342], ["O", 0.4593, 0.6189, 0.8464], ["Mg", 0.1648, 0.6479, 0.6448], ["O", 0.0028, 0.1629, 0.7011], ["O", 0.6838, 0.3332, 0.6272], ["La", 0.7365, 0.7521, 0.6626], ["O", 0.9337, 0.8332, 0.9001], ["O", 0.8749, 0.2959, 0.6792], ["O", 0.1627, 0.6534, 0.6855], ["O", 0.3371, 0.1644, 0.957], ["O", 0.5079, 0.6416, 0.6795], ["La", 0.0082, 0.5399, 0.8513], ["O", 0.7812, 0.1099, 0.9601], ["La", 0.2748, 0.2159, 0.8496], ["Mg", 0.7876, 0.1013, 0.7044], ["Mg", 0.4763, 0.0936, 0.7076], ["O", 0.0318, 0.9981, 0.6293], ["O", 0.4376, 0.9526, 0.6781], ["Mg", 0.8388, 0.3103, 0.6409], ["O", 0.5992, 0.634, 0.9073], ["La", 0.8017, 0.8468, 0.9341], ["O", 0.0483, 0.5031, 0.899], ["O", 0.4435, 0.9642, 0.964], ["O", 0.304, 0.4241, 0.903], ["O", 0.0976, 0.9293, 0.6977], ["O", 0.7094, 0.4722, 0.6776], ["La", 0.0127, 0.6691, 0.9247], ["O", 0.2424, 0.6849, 0.8393], ["O", 0.8083, 0.1425, 0.6241], ["O", 0.1858, 0.5214, 0.7945], ["O", 0.211, 0.8288, 0.9007], ["O", 0.1864, 0.3743, 0.96], ["La", 0.0202, 0.181, 0.7903], ["La", 0.5733, 0.9474, 0.6432], ["La", 0.2331, 0.9825, 0.6579], ["O", 0.8536, 0.9203, 0.7794], ["La", 0.6132, 0.432, 0.9288], ["O", 0.1852, 0.8145, 0.626], ["Mg", 0.3718, 0.2179, 0.7863], ["La", 0.7699, 0.6779, 0.8663], ["Mg", 0.3804, 0.5338, 0.6458], ["La", 0.0663, 0.7303, 0.7243], ["La", 0.1618, 0.1885, 0.9319]]}, "definitions": "The barrier for holes is the channel's valence edge less the insulator's, and that for electrons is the insulator's conduction edge less the channel's. By our own rule, the glass's valence edge passes over one filled level for every 20 anions, which in oxides usually puts it 0.2 to 0.7 eV under the highest, and with nitrogen can put it further. Its conduction edge passes over up to as many empty levels that are spread over fewer than ten atoms.", "run_times": ["r²SCAN and HSE06 on the channel's crystal (4 atoms): 11 s on 16 vCPUs (Intel Xeon).", "melt, quench and vibrations of the glass with PET-MAD, 6 runs (99 atoms): 1,630 to 2,164 s each on 4 vCPUs (AMD EPYC).", "r²SCAN relaxation of the glass in the DFT code, 6 runs (99 atoms): 138 to 864 s each on 16 vCPUs (AMD EPYC, Intel Xeon).", "levels of the glass in the DFT code, once with HSE06 and twice with dielectric-dependent PBE0, 6 runs (99 atoms): 284 to 482 s each on 16 vCPUs (AMD EPYC, Intel Xeon).", "melt and quench of the insulator on the channel with PET-MAD, 10 runs (285 atoms): 633 to 2,396 s each on 16 vCPUs (AMD EPYC, Intel Xeon).", "r²SCAN relaxation of the stack in the DFT code, 10 runs (375 atoms): 370 to 866 s each on 16 vCPUs (AMD EPYC, Intel Xeon)."]}